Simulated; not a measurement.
{"formula": "HfAlB4", "space_group": "Immm", "property": "Bader charges", "method": {"name": "r²SCAN, with Bader's analysis of the density", "program": "our DFT code", "known_error": "In our tests on over 100 crystals, our DFT code's and VASP's mean charges of an element differed by 0.01 e in the median, and by about 0.3 e at most, in perchlorates, where our DFT code's match a calculation with all the electrons."}, "notes": ["A Bader charge is not an oxidation state: in a salt it's usually smaller, and in an alloy it also counts how the atoms share the space.", "Our own script averages the atoms' charges, and gives any maximum of the density on a bond between two like atoms of a non-metal or metalloid to those atoms.", "Electrons between the atoms, as in an electride, count as an atom's unless the density has a maximum there.", "The values leave out spin–orbit coupling."], "structure": {"cell": {"a": 3.069, "b": 5.22, "c": 7.021}, "sites": [["Hf", "2a", 0, 0, 0], ["Al", "2c", 0.5, 0.5, 0], ["B", "8l", 0, 0.3329, 0.251]], "relaxed_in": "r²SCAN", "starting_structure": "a calculated one from the Alexandria database"}, "values": {"mean_charges_e": {"Hf": 1.66, "Al": 2.13, "B": -0.95}, "mean_basin_volumes_Å3": {"Hf": 11.4, "Al": 5.3, "B": 9.9}}, "ground_state": {"method": "r²SCAN", "program": "our DFT code", "energy_above_hull_meV_per_atom": 93, "magnetic_order": "none"}, "run_times": {"this_property": ["Our DFT code, r²SCAN single point with Bader charges (6 atoms, 1,536 k-points): 30 s on 4 vCPUs (Intel Xeon)."]}}